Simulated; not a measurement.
{"formula": "H14SiC4N2F6", "space_group": "P-1", "property": "orbital make-up of the electronic states", "method": {"name": "r²SCAN+rVV10, with Löwdin's projections of the states", "program": "our DFT code", "known_error": "In our tests on 61 crystals, our DFT code and VASP agreed within 0.05 eV on a centre and 1 point on a share nine times in ten, but another choice of orbitals often changes a share by 10 to 60% of itself, and typically moves a centre by 0.1 eV, or by 0.3 for an early metal's d and 0.7 for a metal's p."}, "notes": ["Our DFT code projects the states on free atoms' orbitals, made orthogonal by Löwdin's method, and our own script averages over energy, so counts and shares are approximate.", "A shell's centre is the mean energy of the middle 80% of its filled states, over all its element's atoms, and its marks are the means around their 10% and 90% points. Its count includes its share of the bonds, so a formally empty shell has one too.", "What a shell has below the lowest energy that is counted, as in the 2s bands of N, O and F, is left out, so its count can be short.", "Energies are from the valence-band top, and states are counted down to −12 eV. A shell may have gaps between its marks, so its centre is a mean and needn't be a level. Weight in a distant band can pull a mark far out, and the centre too.", "The shares of the highest filled and the lowest empty state are means over any states that are degenerate with them. Those within 0.3 eV can differ, since a flatter band nearby can outweigh that state.", "The remaining notes are on the crystal's structure and ground state.", "In a crystal of molecules, the gap in r²SCAN+rVV10 was typically 35 to 45% narrower than by G₀W₀ in our tests."], "caution": "Some of these results are doubtful; see the notes after them.", "values": {"filled_shells": {"N 2p": {"electrons_per_atom": 4.0, "centre_eV": -5.31, "lower_mark_eV": -7.6, "upper_mark_eV": -1.9}, "H 1s": {"electrons_per_atom": 0.6, "centre_eV": -3.89, "lower_mark_eV": -8.6, "upper_mark_eV": -0.4}, "Si 3p": {"electrons_per_atom": 0.6, "centre_eV": -3.87, "lower_mark_eV": -4.2, "upper_mark_eV": -3.1}, "C 2p": {"electrons_per_atom": 3.1, "centre_eV": -2.69, "lower_mark_eV": -7.0, "upper_mark_eV": -0.4}, "F 2p": {"electrons_per_atom": 5.7, "centre_eV": -1.78, "lower_mark_eV": -4.3, "upper_mark_eV": -0.2}}, "shares_within_0.3_eV_of_the_valence_band_top_percent": {"F 2p": 76, "C 2p": 14, "H 1s": 7, "N 2p": 1, "the rest": 1}, "shares_within_0.3_eV_of_the_conduction_band_bottom_percent": {"H 1s": 44, "C 2p": 11, "N 2p": 1, "Si 3p": 1, "F 2p": 1, "the rest": 41}, "shares_of_the_highest_filled_state_percent": {"F 2p": 67, "C 2p": 20, "H 1s": 11, "N 2p": 2, "the rest": 1}, "shares_of_the_lowest_empty_state_percent": {"H 1s": 42, "C 2p": 12, "N 2p": 1, "F 2p": 1, "the rest": 44}}, "structure": {"cell": {"a": 5.581, "b": 5.689, "c": 7.637, "alpha": 86.73, "beta": 82.79, "gamma": 62.13}, "sites": [["N", "2i", 0.2962, 0.3502, 0.1797], ["H", "2i", 0.1101, 0.3731, 0.1537], ["H", "2i", 0.151, 0.6667, 0.4628], ["H", "2i", 0.2205, 0.4181, 0.6254], ["H", "2i", 0.3029, 0.5266, 0.1542], ["H", "2i", 0.3298, 0.0821, 0.3834], ["H", "2i", 0.4422, 0.2093, 0.0946], ["H", "2i", 0.4447, 0.778, 0.6246], ["Si", "1a", 0, 0, 0], ["C", "2i", 0.1463, 0.4786, 0.4961], ["C", "2i", 0.3457, 0.266, 0.3653], ["F", "2i", 0.1518, 0.7187, 0.8749], ["F", "2i", 0.1781, 0.1285, 0.8715], ["F", "2i", 0.2589, 0.86, 0.1306]], "relaxed_in": "r²SCAN+rVV10", "starting_structure": "a measured one from the Crystallography Open Database"}, "ground_state": {"method": "r²SCAN+rVV10", "program": "our DFT code", "energy_above_hull_meV_per_atom": 48, "magnetic_order": "none"}, "notes_on_the_results": {"notes": ["The rest of the states lies in shells that aren't named, such as most elements' outer s, or in no orbital, as between the atoms. At the conduction-band bottom it is so large that the named shells are a poor description.", "The remaining notes are on the crystal's structure and ground state.", "Its volume ends 8% smaller than in the measured structure from which it began. The calculation leaves out thermal and zero-point expansion."]}, "run_times": {"this_property": ["Our DFT code, r²SCAN+rVV10 single point with density of states (27 atoms, 100 k-points, 1,056-point k-mesh for the density of states): 49 s on 16 vCPUs (AMD EPYC)."]}}